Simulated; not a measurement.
{"formula": "Y2Fe2Si2B", "space_group": "C2/m", "property": "Bader charges", "method": {"name": "r²SCAN, with Bader's analysis of the density", "program": "our DFT code", "known_error": "In our tests on over 100 crystals, our DFT code's and VASP's mean charges of an element differed by 0.01 e in the median, and by about 0.3 e at most, in perchlorates, where our DFT code's match a calculation with all the electrons."}, "notes": ["A Bader charge is not an oxidation state: in a salt it's usually smaller, and in an alloy it also counts how the atoms share the space.", "Our own script averages the atoms' charges, and gives any maximum of the density on a bond between two like atoms of a non-metal or metalloid to those atoms.", "Electrons between the atoms, as in an electride, count as an atom's unless the density has a maximum there.", "The remaining notes are on the crystal's structure and ground state.", "r²SCAN puts the magnetic metals Cr, Fe and Co too low in energy beside many of their compounds, so one that has been made can seem unstable, most of all where that element is among its competing phases.", "r²SCAN can give a metal moments that are too large, or that the real one lacks, and can choose the wrong order."], "structure": {"cell": {"a": 10.48, "b": 4.038, "c": 6.84, "beta": 129.22}, "sites": [["Y", "4i", 0.4404, 0, 0.1791], ["Fe", "4i", 0.2089, 0, 0.3159], ["Si", "4i", 0.1657, 0, 0.6059], ["B", "2a", 0, 0, 0]], "relaxed_in": "r²SCAN", "starting_structure": "a calculated one, made by putting other elements into a structure from the Materials Project or the Crystallography Open Database and relaxing it with the learned potential PET-OMat"}, "values": {"mean_charges_e": {"Y": 1.71, "Fe": -0.51, "Si": -0.72, "B": -0.96}, "mean_basin_volumes_Å3": {"Y": 14.9, "Fe": 14.7, "Si": 19.7, "B": 13.5}}, "ground_state": {"method": "r²SCAN", "program": "our DFT code", "energy_above_hull_meV_per_atom": 46, "magnetic_order": "antiferromagnetic"}, "run_times": {"this_property": ["Our DFT code, r²SCAN single point with Bader charges (7 atoms, 768 k-points, spin-polarised): 76 s on 16 vCPUs (AMD EPYC)."]}}